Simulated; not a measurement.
{"formula": "Li4Ta3NbO12", "space_group": "R3", "property": "point defect", "of": {"defect": "Ti on Nb's site"}, "method": {"name": "r²SCAN supercell at one k-point, searched from several starting structures in PBEsol, relaxed in VASP, given its energies by single points in our DFT code, corrected for its size, and set against HSE06's band edges", "program": "VASP 6.6.1 for the supercells' structures, with our DFT code for their energies, our DFT code for the band edges and the permittivity, and pydefect 0.10.1 for the correction", "known_error": "Twenty-four acceptors' levels were 0.26 eV from measured ones on average, and mostly too deep; formation energies were 0.5 eV off for Schottky and Frenkel pairs, nearly all in halides, and a like calculation of neutral oxygen vacancies was 0.8 eV off. All those tests but the oxygen vacancies' had VASP's energies for the supercells, and not our DFT code's. The cells weren't relaxed again in our DFT code, which would usually change the energies only slightly."}, "notes": ["Charges from +3 to −1 were calculated, in a supercell of 80 atoms whose images lie 10.3 Å apart. There, at one mean-value k-point, away from Γ, VASP relaxed 14 defect structures with PBEsol, and then, with r²SCAN, the best at each charge that the defect held. A relaxation stops, often at its first step in the second functional, once it is predicted to gain under 4 meV more in the first or 8 meV in the second, and that gain is counted. One that runs out of steps may have up to 50 meV left. The size correction (after Kumagai and Oba) uses a static permittivity of 32 to 41 by axis.", "Where Ti has a partly filled d or f shell, its levels are less sure, since r²SCAN misplaces such a shell.", "The remaining notes are on the crystal's structure and ground state.", "In a wide-gap oxide of Ti, V, Nb, Ta, Mo or W, the gap in r²SCAN is typically 0 to 15% below the measured edge of absorption, by our tests."], "caution": "Some of these results are doubtful; see the notes after them.", "values": {"host_band_gap_eV": 5.18, "stable_charges": null, "transition_levels": [{"charges": "+3/+2", "above_valence_band_eV": 1.13, "below_conduction_band_eV": 4.06}, {"charges": "+2/+1", "above_valence_band_eV": null, "below_conduction_band_eV": null}, {"charges": "+1/-1", "above_valence_band_eV": null, "below_conduction_band_eV": null}], "formation_energy_with_fermi_level_at_valence_band_top_eV": {"+3": null, "+2": null, "+1": null, "-1": 2.99}, "formation_energy_with_fermi_level_in_mid_gap_eV": 0.39, "growth_for_these_energies": {"favours_the_defect": "most", "chemical_potentials_from_elements_at_0_K_eV": {"Ti": -7.78, "Nb": -7.61}, "in_equilibrium_with": ["O₂ gas at 1000 K and 1 bar", "solid LiTaO₃ from the Materials Project", "solid TiO₂ from the Materials Project", "solid Li₂TiO₃ from the Materials Project"]}, "unpaired_electrons": {"+3": 0, "+2": null, "+1": 0, "-1": 0}}, "structure": {"cell": {"a": 5.136, "c": 27.638}, "sites": [["Li", "3a", 0, 0, 0], ["Li", "3a", 0, 0, 0.2489], ["Li", "3a", 0, 0, 0.4987], ["Li", "3a", 0, 0, 0.7482], ["Ta", "3a", 0, 0, 0.1405], ["Ta", "3a", 0, 0, 0.3905], ["Ta", "3a", 0, 0, 0.8904], ["Nb", "3a", 0, 0, 0.6402], ["O", "9b", 0.0459, 0.7025, 0.3567], ["O", "9b", 0.0469, 0.3439, 0.1067], ["O", "9b", 0.0469, 0.3436, 0.6066], ["O", "9b", 0.0471, 0.703, 0.8567]], "relaxed_in": "r²SCAN", "starting_structure": "an ordered model of a disordered alloy, made by putting other elements into a structure from the Materials Project or the Crystallography Open Database and relaxing it with the learned potential PET-OMat"}, "ground_state": {"method": "r²SCAN", "program": "our DFT code", "energy_above_hull_meV_per_atom": 1, "magnetic_order": "none"}, "notes_on_the_results": {"notes": ["Aligned by the mean electrostatic potential, HSE06's valence-band top lies 0.73 eV below r²SCAN's, and its conduction-band bottom 0.34 eV above r²SCAN's, whose gap is 4.12 eV with the supercell's settings. These values leave out spin–orbit coupling, which narrows the ground state's gap by 0.08 eV. Unless it is said below, a deep level stays put while those edges move, so its depth changes by that edge's shift.", "The formation energies and levels are from single points in our DFT code with r²SCAN, at the same k-point, on the structures that VASP relaxed: the perfect cell's and the defect's at charges of +3, +2, +1, 0 and −1, and also as the trapped hole distorts it. The elements' energies are our DFT code's too, as the chemical potentials are. The structures, the spins, the orbitals that decide which states count and the relaxation that follows a capture are VASP's. So are r²SCAN's own gap and band edges above.", "At a charge of −1, it has 6 O at 1.87 to 2.09 Å, where Nb had 6 O at 1.90 to 2.09 Å. At a charge of +2, with one unpaired electron and 86% of the atoms' spin on two O, it has 6 O at 1.82 to 2.12 Å, where Nb had 6 O at 1.90 to 2.09 Å, and lies 0.6 Å off the site, and one O atom has moved 1.0 Å off its site. At a charge of +3, it has 5 O at 1.78 to 2.04 Å, where Nb had 6 O at 1.90 to 2.09 Å, and lies 0.6 Å off the site, and one O atom has moved 1.5 Å off its site.", "These energies put the crystal 1 meV per atom above its competing phases of other formulas, which is within the functional's error, so it is taken as level with them, which narrows the chemical potentials' range or fixes them.", "The following capture's numbers are only for information, and aren't settled, since one of its two states is never stable. At a charge of 0 the defect can capture an electron from the conduction-band bottom, which frees 4.10 eV. The atoms then move, by 2.5 amu^½ Å in mass-weighted distance, and give 1.37 eV to phonons, so the emission peaks at 2.73 eV. Of that relaxation, 0.39 eV is the correction for the cell's size, mostly for the ions' polarisation beyond it. The motion and its forces are only those within the cell. By the forces that set off that motion, the phonons' mean energy is 57 meV, and so the Huang–Rhys factor is 24. That makes the band 0.66 eV wide at half its height in the cold, and 0.74 eV at 300 K. The two states' parabolas cross 1.4 eV up, which is the classical barrier to capture without light. Any error in HSE06's gap passes into these energies. This capture is at the level (0/−1), 1.09 eV above the valence-band top and 4.10 eV below the conduction-band bottom. That isn't among the levels above, since the state at a charge of 0 misses being stable by 0.14 eV where it comes nearest. In that state the hole traps itself. 74% of its orbital is on one O. The O's bond to Ti, of 1.87 Å, lengthens by 0.22 Å, its 2 bonds to Li, of 2.02 to 2.21 Å, change by between −0.02 and +0.28 Å, and its bond to Ta, of 2.04 Å, lengthens by 0.14 Å.", "The closed shell at a charge of +1 came out unstable beside a stable open one, from whose structure it wasn't started. So a lower form or spin of it may have been missed, and its energy and levels aren't settled.", "These numbers aren't settled, and are only for information. With the Fermi level at the valence-band top, the formation energy came out at 0.82 eV at a charge of +1.", "With the Fermi level at the valence-band top, the formation energy is 1.90 eV at a charge of 0. By these runs that charge is never stable.", "O₂ is taken as no richer than at 1000 K and 1 bar, and all else is at 0 K. With the Fermi level near enough to the valence-band top, or less than 2.20 eV below the conduction-band bottom, its energy is below zero, so it would form until it had pushed the Fermi level back.", "Its structure at a charge of +1 isn't described here, and may differ by bonds that are broken or made. This Ti has no valence electron left to give once the defect's charge is −1, so at +3 the further holes are on the host's atoms, some of which may have formed a new bond. Only the nearest neighbours are listed, so longer bonds may be left out. In such a compound of Nb and Ta, HSE06's gap may be too wide as well as too narrow, and the levels' depths err with it. The edges' error also passes into the formation energies of charged states, and of those with a shallow or localised carrier.", "With two or more holes, this defect may have a lower structure than the search found, since two O atoms can then bond, and not every pair was tried. So the values that this is likeliest to change aren't given, and the others are for the structures that were found.", "At one or more charges, the potentials at the distant atoms, on which the correction for the supercell's size is aligned, disagree among themselves. So that correction is unusually uncertain there, and the values that it's likeliest to spoil aren't given."]}, "run_times": {"this_property": ["Our DFT code, r²SCAN single point, 8 runs: from 9 s (20 atoms, 49 k-points) to 85 s (80 atoms, 1 k-point, spin-polarised) on 4 vCPUs, summing to 5.9 min.", "Our DFT code, HSE06 single point with band energies (20 atoms, 32 k-points, bands at 4 k-points): 54 s on 16 vCPUs (AMD EPYC).", "Our DFT code, r²SCAN single point with band energies, 2 runs (20 atoms, 108 k-points): 15 s (bands at 4 k-points) and 31 s (bands at 14 k-points) on 4 vCPUs.", "Our DFT code, r²SCAN DFPT Γ-point phonons, permittivity and Born charges with their ground state (20 atoms, 49 k-points, 49-point k-mesh for the density and further k-points of its own for the field's response): 32 s on 16 vCPUs (AMD EPYC).", "pydefect, finite-size charge corrections, 23 runs: 2 to 3 s each on 4 vCPUs (AMD EPYC), summing to 53 s.", "Its runs, timed or not, include those on the perfect crystal, and any on an element, but not those behind its hull of competing phases."]}}